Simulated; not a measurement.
{"formula": "SbI2Cl", "space_group": "Imm2", "property": "electric field gradients and quadrupole couplings", "method": {"name": "r²SCAN+rVV10", "program": "dft", "known_error": "In our tests on 74 crystals, 83 quadrupole couplings of various elements lay typically 10% from the measured ones, and within 25% four times in five, though small ones can be far off."}, "notes": ["The gradients are for atoms at rest. Vzz is the tensor's principal value of largest size. A coupling is the size of eQVzz/h, for the isotope's tabulated quadrupole moment Q (Stone, IAEA, INDC(NDS)-0833, 2021).", "Spin–orbit coupling is left out, which can move the gradients at and beside Sb and I. In our tests it moved some heavy elements' by next to nothing, and Bi's in Bi₂Se₃ by over half.", "The remaining notes are on the crystal's structure and ground state.", "The gap of a halide in r²SCAN+rVV10 is typically 25 to 35% too narrow, by our tests.", "With spin–orbit coupling a gap in r²SCAN+rVV10 is usually too narrow, so it needn't be nearer the real one than the gap without."], "caution": "Some of these results are doubtful; see the notes after them.", "structure": {"cell": {"a": 4.266, "b": 12.964, "c": 5.57}, "sites": [["Sb", "2a", 0, 0, 0], ["I", "4d", 0, 0.3343, 0.4892], ["Cl", "2a", 0, 0, 0.4309]], "relaxed_in": "r²SCAN+rVV10", "starting_structure": "a calculated one from the Alexandria database"}, "values": {"sites": {"Sb": {"Vzz_1e21_V_per_m2": 0.84, "asymmetry": 0.87, "isotope": "121Sb", "quadrupole_coupling_size_MHz": 11.0, "highest_NQR_line_MHz": 2.98}, "I": {"Vzz_1e21_V_per_m2": -42.3, "asymmetry": 0.0, "isotope": "127I", "quadrupole_coupling_size_MHz": 703, "highest_NQR_line_MHz": 211}, "Cl": {"Vzz_1e21_V_per_m2": 22.7, "asymmetry": 0.01, "Vzz_axis": "along c (towards a neighbouring Sb)", "isotope": "35Cl", "quadrupole_coupling_size_MHz": 44.9, "highest_NQR_line_MHz": 22.4}}}, "ground_state": {"method": "r²SCAN+rVV10", "program": "dft", "energy_above_hull_meV_per_atom": 39, "magnetic_order": "none"}, "notes_on_the_results": {"notes": ["By Löwdin's projections, Cl's p orbital along the axis of Vzz holds 1.53 electrons, and the two across it 1.94 each on average. These counts move charge from anions to cations, so they compare only between sites with like neighbours, and to about 0.03 electron. In our tests such counts followed large changes of a gradient, but not always those of about 10%.", "Where the asymmetry is near 1, Vzz's sign and axis say little.", "The remaining notes are on the crystal's structure and ground state.", "The crystal's relaxation moved far from the starting structure.", "The crystal's relaxation began in space group Cm with 4 atoms in the primitive cell, and ended within 0.03 Å of the higher symmetry of space group Imm2."]}, "run_times": {"this_property": ["r²SCAN+rVV10 single point with electric field gradients (4 atoms, 243 k-points): 25 s on 4 vCPUs (Intel Xeon).", "r²SCAN+rVV10 single point (4 atoms, 243 k-points): 32 s on 4 vCPUs (Intel Xeon).", "Together these used 3.8 vCPU-minutes."]}}